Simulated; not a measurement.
{"formula": "Mn2Fe3Zn", "space_group": "P4/mmm", "property": "electric field gradients and quadrupole couplings", "method": {"name": "r²SCAN", "program": "dft", "known_error": "In our tests on 74 crystals, none a known magnet or with a U, 83 quadrupole couplings lay typically 10% from the measured ones, but small ones can be far off, and in four salts with nearly degenerate d orbitals Fe's Mössbauer splittings were mostly 1.6 to 3 times too large."}, "notes": ["The gradients are for atoms at rest. Vzz is the tensor's principal value of largest size. A coupling is the size of eQVzz/h, for the isotope's tabulated quadrupole moment Q (Stone, IAEA, INDC(NDS)-0833, 2021). A site's number counts its element's sites in the structure's order.", "The remaining notes are on the crystal's structure and ground state.", "r²SCAN puts the magnetic metals Cr, Fe and Co too low in energy beside many of their compounds, so one that has been made can seem unstable, most of all where that element is among its competing phases.", "r²SCAN can give a metal moments that are too large, or that the real one lacks, and can choose the wrong order.", "r²SCAN's large moments on Mn made several metals' volumes over 5% too large in our tests."], "caution": "Some of these results are doubtful; see the notes after them.", "values": {"sites": {"Mn": {"Vzz_1e21_V_per_m2": -2.22, "asymmetry": 0.0, "Vzz_axis": "along c", "isotope": "55Mn", "quadrupole_coupling_size_MHz": 17.7, "highest_NQR_line_MHz": 5.31}, "Fe1": {"Vzz_1e21_V_per_m2": -0.39, "asymmetry": 0.0}, "Fe2": {"Vzz_1e21_V_per_m2": 2.47, "asymmetry": 0.0}, "Zn": {"Vzz_1e21_V_per_m2": -3.15, "asymmetry": 0.0, "isotope": "67Zn", "quadrupole_coupling_size_MHz": 9.3, "highest_NQR_line_MHz": 2.79}}}, "structure": {"cell": {"a": 2.583, "c": 11.561}, "sites": [["Mn", "2g", 0, 0, 0.1667], ["Fe", "1c", 0.5, 0.5, 0], ["Fe", "2h", 0.5, 0.5, 0.3338], ["Zn", "1b", 0, 0, 0.5]], "relaxed_in": "r²SCAN", "starting_structure": "a calculated one from the Alexandria database"}, "ground_state": {"method": "r²SCAN", "program": "dft", "energy_above_hull_meV_per_atom": 132, "magnetic_order": "ferrimagnetic"}, "notes_on_the_results": {"notes": ["By Löwdin's projections, Mn's d orbitals hold 5.71 electrons, and dxy + dx²−y² − (dxz + dyz)/2 − dz² is −0.04, with z along the axis of Vzz. These counts move charge from anions to cations, so they compare only between sites with like neighbours, and to about 0.03 electron. A positive imbalance makes Vzz more positive, but uneven p orbitals, which aren't counted, often outweigh it.", "At Fe1, Fe2 and Zn, a coarser mesh of k-points may change the gradient by up to a quarter, or by 0.04 × 10²¹ V/m² where it is small.", "The gradients are those of the magnetic state, whose order, uneven filling of the orbitals or slight distortion can give a site a gradient or an asymmetry that the structure's symmetry forbids. Where it makes a site's atoms differ, the largest is given. Vzz runs from −2.22 to −1.94 at Mn and from +1.43 to +2.47 at Fe2. An NQR line leaves out the hyperfine field of that order, which would split it.", "The remaining notes are on the crystal's structure and ground state.", "In its magnetic order, a distortion shifts atoms by up to 0.02 Å, which is averaged out in the structure that is given."]}, "run_times": {"this_property": ["r²SCAN single point with electric field gradients, 2 runs (6 atoms, spin-polarised): 49 s (2,312 k-points) and 90 s (4,840 k-points) on 16 vCPUs.", "r²SCAN single point (6 atoms, 1,176 k-points, spin-polarised): 1.7 min on 4 vCPUs (AMD EPYC).", "Together these used 44 vCPU-minutes."]}}